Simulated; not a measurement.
{"material": "amorphous SiO₂/largely crystalline HfO₂ with an oxide layer of 50% Sr and 50% Ta", "family": "dipole layers between amorphous silica and largely crystalline hafnia", "design": {"dopant": "Ta", "codopant": "Sr", "share": 50}, "added_cations_1e14_per_cm2": {"Sr": 3.63, "Ta": 3.63}, "method": "Learned potentials made this structure. NEP89 quenched the two films, and PET-MAD relaxed them, and then, with every mass set to 25 u, melted the middle of the stack at 5000 K, held it at 3200 K for 4.5 ps, cooled it to 1400 K in 9 ps and then to 100 K, and relaxed it. r²SCAN at 500 eV (PAW, Γ point, dipole correction) then relaxed it for up to 12 steps, towards 0.12 eV/Å. Atoms tagged 0 stayed where the potentials put them, and those tagged 2 moved as one body. The undoped stacks' and crystalline oxides' values were calculated beforehand in the DFT code, with the same PAW files. A threshold shift is the vacuum step of a blank, which is the same stack with a layer of HfO₂, less this stack's.", "check_against_measurements": "This method missed its check: for six elements, differences between mean shifts were 0.32 V off, where 0.25 was allowed and predicting no change gives 0.44. That supports a large change's direction, and not its size. The other quantities are unchecked. Measured with Sr alone, in other stacks: the most negative of five caps of unknown dose (Kirsch et al., Applied Physics Letters, 2008), whose shifts were 0.25 to 0.6 V in size (Sivasubramani et al., VLSI Symposium 2007).", "limits": "There is no silicon channel, gate metal or fixed charge, and the layer was put at the interface by hand. The potentials have no explicit long-range electrostatics. PET-MAD's energies favour large dipoles more than r²SCAN's do, so it probably exaggerates differences between layers. The slab's free faces can set its gap. The melt's height is fixed by an assumed volume for each oxide, which the added thickness mostly repeats.", "note": "This is one small glass. Its step scatters from glass to glass by 0.6 to 1.2 V, depending on the layer, so only the mean of many is a prediction. A state's shares are as the DFT code divides it among the atoms, and another division would give other shares.", "zero_of_the_shifts": "The blank only adds HfO₂ to HfO₂, which should shift nothing, yet its vacuum step lies 0.26 ± 0.05 V from that of the stack with no layer, for an unknown cause. So the zero of these shifts is unsure by about that much, and those from the blank were mostly more negative than the measured ones.", "threshold_shift_of_all_cells_V": {"mean": -0.627, "standard_error": 0.074, "cells": 128, "mean_from_the_stack_with_no_layer": -0.362}, "r2SCAN": {"vacuum_step_hafnia_less_silica_eV": -0.657, "slab_gap_eV": 3.704, "highest_filled_state_shares": {"O": 0.95, "Si": 0.0, "Hf": 0.05, "Ta": 0.0, "Sr": 0.0}, "lowest_empty_state_shares": {"O": 0.36, "Si": 0.01, "Hf": 0.04, "Ta": 0.56, "Sr": 0.02}, "threshold_shift_V": -1.168, "largest_force_left_eV_per_angstrom": 0.076, "dopants": {"Sr": {"effective_coordination_number": 4.25, "oxygen_bond_angstrom": 2.487, "share_of_its_oxygens_on_Si": 0.17, "share_of_its_oxygens_on_Hf": 0.83}, "Ta": {"effective_coordination_number": 4.95, "oxygen_bond_angstrom": 1.937, "share_of_its_oxygens_on_Si": 0.3, "share_of_its_oxygens_on_Hf": 0.75}}, "Si_O_Si_bridges": 44, "oxygens_on_one_Si": 8, "O_O_bonds": 0}, "structure_from_the_learned_potentials": {"cell_angstrom": [10.5, 10.5, 29.0], "elements": "O Si O O O O O O Si Si O O O Si O O O Si O O Si O O O Si Si O Si Si Si Si O O O O O O Si Si O Si O Si O O O O O Si Si O O O Si O O O Si O O Si O Si O O Si Si O O O O O Hf O O O Hf O O O O O O O O O Hf O Hf O O O O O O O Hf O O O O O Hf O Hf O O O Hf O Hf Hf Hf O O O Hf O Hf Hf O O O Hf Hf O Hf O Hf O O Hf O O O Hf O Hf Hf Hf O Hf O O Ta O O O O Ta O O Ta O O Ta Sr Sr O Sr Sr O O O O O", "tags": "1100001100011111010100011011000110001000100101011100010010010101011010002121112222112222121221221112211112122222121211112112212221221111121221111111111111111111111111", "positions_angstrom": [[3.04, 2.99, 13.833], [0.806, 1.085, 9.072], [7.84, 9.416, 5.495], [8.157, 5.403, 7.285], [1.144, 0.239, 5.742], [3.814, 4.537, 5.483], [9.792, 8.669, 10.039], [6.631, 0.949, 9.576], [5.002, 1.686, 6.018], [2.759, 5.348, 6.445], [5.724, 2.92, 5.272], [3.222, 1.364, 11.73], [4.322, 10.243, 9.761], [3.11, 10.482, 10.805], [7.133, 4.584, 11.346], [8.286, 8.688, 12.223], [7.448, 3.324, 8.793], [6.684, 8.957, 11.919], [1.737, 1.59, 7.864], [2.904, 9.286, 11.887], [8.158, 5.497, 5.657], [0.932, 2.723, 5.544], [3.029, 6.828, 5.864], [9.232, 4.822, 9.753], [8.755, 4.5, 11.295], [9.995, 9.21, 8.548], [0.428, 8.428, 12.349], [10.184, 1.858, 11.563], [6.322, 9.556, 6.061], [4.019, 7.942, 6.479], [8.679, 4.283, 8.335], [5.312, 5.75, 9.816], [9.46, 5.375, 12.383], [1.177, 5.092, 6.344], [6.14, 9.698, 7.679], [0.122, 8.522, 5.499], [0.77, 2.2, 12.756], [4.744, 5.787, 8.341], [5.435, 4.437, 5.726], [9.903, 0.354, 8.597], [5.616, 4.549, 10.864], [5.652, 0.36, 5.401], [0.051, 3.935, 6.122], [4.762, 4.868, 12.199], [9.838, 3.474, 7.517], [5.256, 3.149, 10.073], [8.956, 8.503, 7.535], [1.731, 0.079, 9.969], [1.969, 8.294, 12.779], [6.169, 2.36, 8.943], [4.578, 7.365, 7.916], [5.369, 8.294, 5.648], [9.338, 4.465, 5.168], [9.686, 9.146, 11.581], [8.583, 6.984, 5.257], [2.973, 9.179, 6.389], [0.364, 2.219, 10.135], [1.333, 9.26, 6.346], [5.412, 1.902, 7.563], [8.955, 2.874, 11.74], [9.041, 8.372, 5.913], [6.54, 8.93, 10.266], [1.845, 1.586, 6.244], [9.805, 0.284, 11.731], [5.596, 4.886, 7.288], [2.318, 1.765, 13.046], [5.894, 10.026, 9.274], [3.397, 1.702, 5.835], [2.819, 6.897, 12.591], [3.217, 5.222, 8.028], [0.969, 8.95, 7.903], [6.674, 5.241, 5.028], [6.5, 7.699, 23.546], [2.78, 8.545, 16.904], [10.456, 5.961, 23.919], [9.546, 6.075, 20.398], [5.156, 6.63, 16.472], [2.088, 1.063, 19.18], [2.398, 9.457, 23.967], [5.203, 9.448, 23.916], [2.716, 4.202, 22.143], [10.497, 4.212, 21.956], [4.02, 9.244, 20.292], [6.998, 1.442, 16.892], [2.398, 5.951, 23.961], [7.972, 0.702, 22.155], [6.498, 0.7, 23.543], [7.644, 9.453, 23.972], [3.158, 2.065, 17.67], [0.003, 0.704, 21.959], [2.075, 0.509, 16.523], [10.448, 2.464, 23.91], [2.722, 0.702, 22.151], [4.624, 5.236, 14.797], [5.253, 7.694, 21.958], [7.975, 7.707, 22.162], [10.26, 7.798, 19.753], [3.81, 5.82, 20.171], [9.635, 0.838, 18.235], [5.246, 4.198, 21.95], [2.392, 2.456, 23.961], [8.297, 3.546, 17.865], [7.718, 1.497, 18.859], [9.103, 2.356, 20.281], [3.01, 9.663, 18.774], [0.005, 7.718, 21.967], [4.36, 0.43, 17.883], [7.969, 4.208, 22.15], [3.836, 5.951, 22.433], [7.639, 2.453, 23.961], [9.087, 5.957, 22.446], [1.248, 4.205, 23.539], [1.302, 7.062, 16.297], [5.252, 0.695, 21.955], [8.655, 7.647, 18.421], [5.201, 5.944, 23.911], [2.327, 5.183, 18.893], [5.634, 5.05, 17.667], [9.154, 4.292, 19.539], [6.572, 3.443, 16.681], [5.197, 2.452, 23.908], [1.169, 9.28, 19.554], [9.294, 9.513, 20.352], [1.254, 7.707, 23.549], [1.249, 0.706, 23.544], [0.594, 4.247, 19.062], [3.838, 9.452, 22.438], [7.644, 5.95, 23.97], [9.082, 2.457, 22.436], [1.881, 3.211, 16.526], [10.454, 9.465, 23.93], [3.833, 2.452, 22.432], [6.158, 2.671, 19.301], [3.513, 3.528, 18.977], [7.188, 5.333, 19.853], [6.109, 10.07, 17.005], [7.263, 3.433, 14.904], [6.494, 4.201, 23.538], [0.21, 0.564, 19.848], [9.091, 9.457, 22.45], [2.723, 7.704, 22.154], [5.478, 4.478, 19.717], [3.069, 5.724, 16.993], [4.494, 2.964, 16.289], [2.976, 4.212, 15.375], [7.13, 6.638, 15.969], [5.867, 7.567, 12.413], [6.157, 10.281, 12.593], [6.897, 10.226, 18.855], [3.024, 9.844, 15.421], [1.107, 6.868, 18.384], [1.947, 8.446, 14.427], [4.549, 6.542, 13.255], [2.292, 0.451, 13.97], [10.412, 8.606, 16.33], [8.65, 7.647, 16.58], [5.686, 1.807, 13.634], [9.946, 0.352, 15.98], [7.84, 9.348, 16.103], [9.496, 4.524, 14.476], [6.457, 8.062, 19.911], [9.896, 6.22, 16.115], [5.426, 8.226, 17.612], [4.782, 10.449, 15.328], [4.488, 7.7, 14.791], [1.664, 5.471, 14.892]]}, "structure_after_r2SCAN": {"cell_angstrom": [10.5, 10.5, 29.0], "elements": "O Si O O O O O O Si Si O O O Si O O O Si O O Si O O O Si Si O Si Si Si Si O O O O O O Si Si O Si O Si O O O O O Si Si O O O Si O O O Si O O Si O Si O O Si Si O O O O O Hf O O O Hf O O O O O O O O O Hf O Hf O O O O O O O Hf O O O O O Hf O Hf O O O Hf O Hf Hf Hf O O O Hf O Hf Hf O O O Hf Hf O Hf O Hf O O Hf O O O Hf O Hf Hf Hf O Hf O O Ta O O O O Ta O O Ta O O Ta Sr Sr O Sr Sr O O O O O", "tags": "1100001100011111010100011011000110001000100101011100010010010101011010002121112222112222121221221112211112122222121211112112212221221111121221111111111111111111111111", "positions_angstrom": [[3.172, 2.862, 13.758], [0.819, 1.064, 9.07], [7.84, 9.416, 5.495], [8.157, 5.403, 7.285], [1.144, 0.239, 5.742], [3.814, 4.537, 5.483], [9.808, 8.652, 10.026], [6.671, 0.926, 9.563], [5.002, 1.686, 6.018], [2.759, 5.348, 6.445], [5.724, 2.92, 5.272], [3.24, 1.304, 11.645], [4.355, 10.21, 9.706], [3.134, 10.425, 10.737], [7.149, 4.509, 11.31], [8.329, 8.642, 12.203], [7.448, 3.324, 8.793], [6.728, 8.884, 11.866], [1.737, 1.59, 7.864], [2.964, 9.207, 11.788], [8.158, 5.497, 5.657], [0.932, 2.723, 5.544], [3.029, 6.828, 5.864], [9.245, 4.814, 9.748], [8.774, 4.488, 11.293], [9.995, 9.21, 8.548], [0.486, 8.4, 12.306], [10.234, 1.832, 11.564], [6.322, 9.556, 6.061], [4.019, 7.942, 6.479], [8.679, 4.283, 8.335], [5.328, 5.717, 9.805], [9.444, 5.384, 12.381], [1.177, 5.092, 6.344], [6.14, 9.698, 7.679], [0.122, 8.522, 5.499], [0.833, 2.142, 12.757], [4.744, 5.787, 8.341], [5.435, 4.437, 5.726], [9.903, 0.354, 8.597], [5.632, 4.49, 10.827], [5.652, 0.36, 5.401], [0.051, 3.935, 6.122], [4.764, 4.755, 12.148], [9.838, 3.474, 7.517], [5.252, 3.104, 10.038], [8.956, 8.503, 7.535], [1.742, 0.026, 9.923], [2.042, 8.213, 12.681], [6.189, 2.331, 8.932], [4.578, 7.365, 7.916], [5.369, 8.294, 5.648], [9.338, 4.465, 5.168], [9.727, 9.115, 11.57], [8.583, 6.984, 5.257], [2.973, 9.179, 6.389], [0.41, 2.197, 10.139], [1.333, 9.26, 6.346], [5.412, 1.902, 7.563], [9.023, 2.868, 11.754], [9.041, 8.372, 5.913], [6.596, 8.881, 10.214], [1.845, 1.586, 6.244], [9.833, 0.26, 11.73], [5.596, 4.886, 7.288], [2.388, 1.67, 12.998], [5.932, 10.003, 9.271], [3.397, 1.702, 5.835], [2.884, 6.82, 12.463], [3.217, 5.222, 8.028], [0.969, 8.95, 7.903], [6.674, 5.241, 5.028], [6.718, 7.485, 23.396], [2.912, 8.417, 16.795], [10.675, 5.746, 23.769], [9.75, 5.871, 20.24], [5.38, 6.434, 16.339], [2.269, 0.885, 19.056], [2.617, 9.242, 23.816], [5.422, 9.234, 23.765], [2.935, 3.987, 21.992], [10.716, 3.998, 21.806], [4.234, 9.031, 20.142], [7.21, 1.231, 16.75], [2.617, 5.736, 23.81], [8.191, 0.488, 22.005], [6.717, 0.485, 23.392], [7.863, 9.238, 23.822], [3.34, 1.89, 17.555], [0.222, 0.489, 21.809], [2.211, 0.387, 16.419], [10.667, 2.249, 23.76], [2.941, 0.487, 22.001], [4.81, 5.103, 14.674], [5.472, 7.479, 21.807], [8.194, 7.492, 22.011], [10.448, 7.599, 19.61], [4.022, 5.63, 20.033], [9.823, 0.621, 18.08], [5.464, 3.984, 21.799], [2.611, 2.241, 23.811], [8.542, 3.346, 17.711], [7.926, 1.256, 18.718], [9.317, 2.129, 20.131], [3.194, 9.484, 18.664], [0.224, 7.503, 21.816], [4.529, 0.248, 17.74], [8.188, 3.993, 21.999], [4.055, 5.736, 22.282], [7.858, 2.238, 23.811], [9.306, 5.742, 22.295], [1.467, 3.99, 23.389], [1.48, 6.91, 16.182], [5.47, 0.481, 21.804], [8.846, 7.466, 18.261], [5.42, 5.73, 23.761], [2.545, 4.998, 18.759], [5.842, 4.869, 17.544], [9.383, 4.075, 19.395], [6.776, 3.241, 16.606], [5.416, 2.237, 23.758], [1.363, 9.084, 19.437], [9.48, 9.311, 20.198], [1.473, 7.492, 23.399], [1.468, 0.491, 23.394], [0.814, 4.055, 18.936], [4.057, 9.238, 22.288], [7.863, 5.735, 23.82], [9.301, 2.242, 22.286], [2.08, 3.106, 16.463], [10.673, 9.25, 23.78], [4.052, 2.238, 22.281], [6.378, 2.493, 19.067], [3.719, 3.339, 18.864], [7.394, 5.121, 19.709], [6.265, 9.889, 16.849], [7.436, 3.254, 14.816], [6.713, 3.986, 23.387], [0.397, 0.365, 19.706], [9.31, 9.242, 22.3], [2.942, 7.49, 22.004], [5.687, 4.276, 19.595], [3.298, 5.567, 16.88], [4.682, 2.793, 16.161], [3.175, 4.089, 15.302], [7.332, 6.449, 15.796], [5.927, 7.483, 12.328], [6.181, 10.212, 12.506], [7.06, 10.013, 18.691], [3.153, 9.715, 15.324], [1.307, 6.678, 18.253], [2.066, 8.344, 14.322], [4.603, 6.455, 13.162], [2.357, 0.337, 13.884], [10.577, 8.443, 16.169], [8.841, 7.481, 16.425], [5.763, 1.752, 13.571], [10.089, 0.208, 15.821], [8.0, 9.167, 15.946], [9.646, 4.351, 14.402], [6.651, 7.847, 19.755], [10.099, 6.046, 16.009], [5.592, 8.043, 17.457], [4.918, 10.296, 15.196], [4.564, 7.552, 14.719], [1.883, 5.35, 14.769]]}, "run_times": ["melt and quench of 2 cells with the learned potential PET-MAD, 64 runs (166 atoms): 3,141 to 6,192 s each on 4 vCPUs (AMD EPYC).", "r²SCAN relaxation, 128 runs (166 atoms): 117 to 1,399 s each on 16 vCPUs (AMD EPYC, Intel Xeon).", "HSE06 single point, 4 runs (166 atoms): 472 to 750 s each on 16 vCPUs (AMD EPYC, Intel Xeon)."]}